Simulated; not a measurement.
{"formula": "NH4Li(H2PO4)2", "space_group": "P2_1/c", "property": "refractive index and optical absorption", "method": {"name": "r²SCAN+rVV10 by independent particles, moved to HSE06's gap, without excitons, local fields, phonons or spin–orbit coupling", "program": "dft", "known_error": "In our tests on 54 crystals with direct gaps over 1.2 eV, it missed the refractive index measured below the gap by 3% on average, while Abbe numbers were about a quarter too high, and absorption near the edge was often only half the measured."}, "notes": ["Local fields would lower the index and the absorption most for light polarised perpendicular to its layers. In our tests on four layered semiconductors, that index less the one within the layers was 0.2 to 0.6 too high, so a large birefringence may be half the real one, and a small one many times too small or of the wrong sign.", "The onsets share the error of HSE06's gap. In our tests on 19 crystals other than halides to which it gave over 6 eV, HSE06 missed the measured gap, mostly an edge of absorption, by 0.65 eV on average, and was usually too narrow.", "The remaining notes are on the crystal's structure and ground state.", "The gap in r²SCAN+rVV10 is typically 20 to 30% too narrow, by our tests."], "values": {"refractive_index_at_long_wavelengths": 1.52, "electronic_permittivity": 2.33, "refractive_index_at_589_nm": 1.53, "refractive_index_at_589_nm_by_polarisation": {"along c": 1.52, "along b": 1.53, "perpendicular to the bc plane": 1.55}, "birefringence_at_long_wavelengths": 0.026, "birefringence_at_589_nm": 0.026, "abbe_number": 90, "onset_of_direct_absorption_at_1_per_μm_eV": 8.51, "onset_above_band_gap_eV": 0.96, "onset_of_direct_absorption_at_10_per_μm_eV": 9.28, "direct_absorption_at_589_nm_per_μm": 0, "efficiency_of_an_ideal_solar_cell_0.5_μm_thick_by_direct_absorption_percent": 0.0}, "structure": {"cell": {"a": 7.692, "b": 12.565, "c": 7.468, "beta": 102.61}, "sites": [["Li", "4e", 0.166, 0.1012, 0.193], ["P", "4e", 0.1848, 0.1623, 0.5878], ["P", "4e", 0.2457, 0.5801, 0.4623], ["O", "4e", 0.0121, 0.108, 0.6221], ["O", "4e", 0.075, 0.5558, 0.3249], ["O", "4e", 0.1355, 0.2239, 0.0266], ["O", "4e", 0.2068, 0.6825, 0.5743], ["O", "4e", 0.2689, 0.1016, 0.4539], ["O", "4e", 0.3177, 0.0068, 0.0977], ["O", "4e", 0.3252, 0.1613, 0.7772], ["O", "4e", 0.394, 0.6183, 0.362], ["N", "4e", 0.3624, 0.6229, 0.9604], ["H", "4e", 0.0393, 0.0405, 0.6989], ["H", "4e", 0.0765, 0.7006, 0.5466], ["H", "4e", 0.2689, 0.1822, 0.8795], ["H", "4e", 0.3184, 0.6738, 0.0475], ["H", "4e", 0.3114, 0.5479, 0.9705], ["H", "4e", 0.3179, 0.6495, 0.8286], ["H", "4e", 0.4957, 0.0724, 0.1145], ["H", "4e", 0.4995, 0.1194, 0.5068]], "relaxed_in": "r²SCAN+rVV10", "starting_structure": "a calculated one from the Materials Project"}, "ground_state": {"method": "r²SCAN+rVV10", "program": "dft", "energy_above_hull_meV_per_atom": 0, "magnetic_order": "none"}, "notes_on_the_results": {"notes": ["Every transition is moved up by 1.33 eV, which makes the least direct gap 7.60 eV, as in HSE06. The band gap in HSE06 is 7.55 eV, and without phonons nothing is absorbed between the two.", "The transition across r²SCAN+rVV10's least direct gap, at Γ, is weak: its Kane energy 2|p|²/m is 0.04 eV, as a mean over polarisations. That is summed over the 2 transitions within about 0.03 eV of the lowest. The first transition at that point whose mean Kane energy is 1 eV or more lies 1.25 eV higher.", "Direct absorption that is under 1 per μm, but can still matter in a thick piece, begins at the least direct gap of 7.60 eV.", "Some polarisation reaches 1 per μm at 8.31 eV, and at 8.62 eV all of them do, a spread of 0.31 eV. The first polarisation lies at 22° from c and the last at 46° from c, 68° apart.", "Up to 15 eV, the mean ε₂, smoothed by 0.1 eV, has a peak of 2.7 at 12.0 eV."]}, "run_times": {"this_property": ["HSE06 single point with band energies (80 atoms, 8 k-points, bands at 4 k-points): 40 s on 32 vCPUs (AMD EPYC).", "r²SCAN+rVV10 single point with independent-particle optics (80 atoms, 36 k-points, 18-point k-mesh for the optics, 338 bands, k·p interpolation between the k-points): 51 s on 16 vCPUs (AMD EPYC).", "r²SCAN+rVV10 single point with independent-particle optics (80 atoms, 36 k-points, 1 k-point for the optics, 133 empty bands): 51 s on 16 vCPUs (AMD EPYC).", "Together these used 49 vCPU-minutes."]}}